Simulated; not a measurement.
{"material": "amorphous Ta₈₀Nb₂₀ oxide", "family": "optical oxide films and glasses", "design": {"base": "Ta", "second": "Nb", "second_percent": 20, "third": null, "third_percent": 0, "fourth": null, "fourth_percent": 0}, "nominal_atomic_percent": {"Nb": 5.71, "O": 71.43, "Ta": 22.86}, "method": "One cell of this glass, which learned potentials quenched from the melt and DFT then relaxed. One cell's values scatter about the glass's. Springs kept the hot anions from pairing. So fast a quench leaves more disorder than a real glass has, and the composition may really crystallise or unmix. VASP then calculated the cells in r²SCAN+rVV10 at one k-point, without spin. A cell counts as relaxed if no force is over 0.15 eV/Å. A learned potential proposes how the ions follow a strain or a field, and directions in which it slides are pinned. That can leave one cell's modulus a fifth too high. The moduli are Voigt's averages, an upper bound. Neighbours are counted within 1.32 times the cation's usual distance to its three nearest anions, and their means are over the cations. The mean bond length averages each kind of bond's median. The formation energy is from the elements' crystals and molecules, whose runs had their own cutoff and k-meshes, with no correction. The electrons' responses are plain r²SCAN's. The spectrum is of independent electrons on a finer mesh, with the empty bands raised by HSE06's shift. Tauc's line is fitted where α is 30,000 to 200,000 per cm, and no gap is given where it ends well below the cells' lowest transitions. The index is at 633 nm, from ε∞ in a finite field, with that spectrum's dispersion.", "check_against_measurements": {"summary": "Against measurements on dense films and bulk glasses of oxides and oxynitrides, this method's mean error, and its root-mean-square error in a change, were: density 1% low and 5% (45 cases); Young's modulus 18% low and 21% (29 cases); index 1% high and 3% (34 cases); dielectric constant κ 3% low and 37% (76 cases); Tauc gap 13% low and 23% (31 cases, and 1 with no value). Over amorphous materials of all sorts, they were 1% high and 2% for 50 bond lengths, and 1% high and 13% for 53 coordination numbers. No formation energy or thermal conductivity was compared.", "properties": {"density": {"bar": "met", "least_change_taken_as_resolved": "12%"}, "Young's modulus": {"bar": "missed, with an error in a change of 21% (23% among films), against a bar of 11% and 64% for predicting no change", "least_change_taken_as_resolved": "26%"}, "refractive index": {"bar": "missed, with an error in a change of 4.1% among films, against a bar of 3.5% and 19% for predicting no change", "least_change_taken_as_resolved": "7%"}, "dielectric constant κ": {"bar": "missed, with an error in a change of 37% (45% among films), against a bar of 15% and 90% for predicting no change", "least_change_taken_as_resolved": "57%"}, "Tauc gap": {"bar": "missed, with an error in a change of 23%, against a bar of 9% and 39% for predicting no change", "least_change_taken_as_resolved": "26%"}, "mean bond length": {"bar": "missed, with an error in a change of 2.7% among films, against a bar of 2% and 22% for predicting no change", "least_change_taken_as_resolved": "4%"}, "mean coordination number": {"bar": "missed, with an error in a change of 13% (15% among films), against a bar of 10% and 69% for predicting no change", "least_change_taken_as_resolved": "17%"}}}, "atoms_in_the_cell": {"Nb": 6, "O": 70, "Ta": 22}, "density_g_per_cm3": 6.682, "youngs_modulus_gpa": 89.631, "mean_coordination": 5.429, "mean_bond_length_angstrom": 1.939, "formation_energy_ev_per_atom": -3.005, "static_dielectric_constant": 19.953, "refractive_index": 2.112, "tauc_gap_ev": 4.544, "bulk_modulus_gpa": 59.258, "shear_modulus_gpa": 35.913, "electronic_dielectric_constant": 4.268, "hse06_gap_between_levels_at_gamma_ev": 4.625, "failures": [], "structure_from_the_learned_potential": {"cubic_cell_side_angstrom": 11.246, "positions_angstrom": {"Nb": [[1.294, 1.215, 7.704], [6.381, 2.851, 3.054], [0.905, 10.887, 4.635], [5.144, 1.27, 8.927], [5.473, 3.541, 6.144], [6.1, 9.583, 2.91]], "O": [[3.604, 0.092, 8.191], [4.711, 8.718, 8.374], [8.995, 11.028, 3.371], [4.042, 4.015, 0.278], [6.753, 4.453, 10.841], [5.554, 2.305, 4.601], [9.735, 7.92, 5.447], [11.195, 7.022, 7.315], [9.486, 3.933, 0.173], [4.494, 9.167, 1.742], [0.331, 4.113, 1.625], [1.703, 6.39, 4.577], [3.715, 6.802, 11.193], [9.506, 4.36, 3.029], [9.763, 2.505, 5.018], [0.601, 3.89, 9.88], [10.568, 10.652, 5.608], [6.386, 4.727, 3.267], [2.232, 8.03, 1.86], [7.996, 2.074, 2.86], [5.767, 6.287, 1.128], [9.544, 10.556, 0.524], [8.944, 3.474, 8.707], [3.414, 0.439, 1.636], [11.195, 6.7, 2.569], [5.583, 5.246, 6.888], [0.54, 1.118, 3.709], [3.706, 7.076, 6.634], [7.996, 1.635, 0.131], [1.78, 2.177, 0.393], [1.439, 8.662, 5.287], [8.394, 1.269, 7.241], [1.879, 0.458, 6.059], [3.821, 4.919, 9.159], [8.465, 6.434, 1.925], [11.166, 8.802, 9.909], [2.288, 2.651, 8.295], [10.878, 9.201, 3.485], [5.871, 6.494, 9.316], [9.117, 6.909, 8.585], [3.38, 5.81, 2.723], [9.369, 10.445, 8.974], [1.998, 9.972, 3.238], [10.295, 1.831, 1.746], [7.155, 7.491, 6.982], [3.085, 3.157, 2.704], [10.636, 1.364, 10.339], [9.633, 4.911, 6.529], [10.416, 6.349, 11.059], [1.073, 11.073, 8.974], [1.8, 5.192, 7.001], [3.798, 4.194, 5.216], [4.779, 2.399, 7.377], [6.98, 10.767, 1.704], [5.554, 7.536, 3.295], [6.597, 2.347, 9.248], [1.984, 8.619, 7.859], [1.367, 6.276, 9.39], [8.058, 9.96, 6.136], [3.121, 9.621, 10.706], [5.472, 2.209, 1.629], [6.347, 10.998, 8.626], [0.942, 10.554, 0.556], [7.372, 3.393, 6.227], [7.925, 6.188, 4.95], [4.29, 1.476, 10.51], [0.88, 3.749, 4.234], [7.767, 8.615, 3.557], [5.568, 10.531, 4.222], [10.977, 2.077, 7.349]], "Ta": [[10.844, 10.682, 10.38], [8.019, 3.215, 10.33], [2.572, 4.536, 3.911], [9.193, 3.064, 6.793], [9.217, 9.613, 4.587], [2.058, 4.596, 8.734], [10.139, 5.53, 1.527], [5.051, 5.441, 10.718], [10.624, 2.899, 3.41], [3.577, 2.335, 1.02], [4.167, 7.186, 1.733], [7.205, 6.473, 3.314], [8.616, 0.553, 1.611], [0.052, 2.867, 0.094], [2.602, 10.083, 1.308], [5.462, 7.038, 7.594], [9.029, 6.706, 6.648], [8.031, 10.854, 7.776], [1.092, 7.97, 3.437], [1.804, 7.171, 6.516], [3.177, 9.64, 8.837], [10.883, 7.082, 9.355]]}}, "structure_relaxed_by_dft": {"cubic_cell_side_angstrom": 11.203, "positions_angstrom": {"Nb": [[1.326, 1.201, 7.696], [6.397, 2.85, 3.055], [0.922, 10.834, 4.626], [5.107, 1.282, 8.877], [5.468, 3.547, 6.098], [6.029, 9.556, 2.937]], "O": [[3.576, 0.116, 8.132], [4.657, 8.699, 8.349], [8.986, 10.98, 3.341], [4.045, 4.008, 0.253], [6.773, 4.484, 10.863], [5.556, 2.269, 4.576], [9.721, 7.875, 5.369], [11.114, 6.994, 7.271], [9.457, 3.92, 0.198], [4.462, 9.134, 1.743], [0.337, 4.077, 1.657], [1.685, 6.364, 4.554], [3.731, 6.803, 11.133], [9.44, 4.327, 3.032], [9.712, 2.437, 5.007], [0.609, 3.9, 9.84], [10.535, 10.601, 5.602], [6.34, 4.717, 3.314], [2.204, 8.008, 1.819], [8.028, 2.077, 2.85], [5.766, 6.294, 1.166], [9.484, 10.48, 0.511], [8.943, 3.475, 8.681], [3.427, 0.447, 1.653], [11.138, 6.665, 2.563], [5.58, 5.259, 6.836], [0.529, 1.093, 3.676], [3.701, 7.083, 6.569], [7.982, 1.615, 0.095], [1.791, 2.175, 0.375], [1.408, 8.637, 5.264], [8.355, 1.256, 7.252], [1.892, 0.469, 6.04], [3.852, 4.929, 9.105], [8.42, 6.417, 1.921], [11.122, 8.759, 9.888], [2.315, 2.636, 8.295], [10.843, 9.196, 3.446], [5.896, 6.495, 9.277], [9.064, 6.81, 8.565], [3.312, 5.756, 2.674], [9.35, 10.395, 8.923], [2.019, 9.919, 3.237], [10.269, 1.795, 1.692], [7.156, 7.521, 6.966], [3.059, 3.115, 2.696], [10.624, 1.357, 10.245], [9.618, 4.869, 6.475], [10.396, 6.312, 11.026], [1.12, 10.983, 8.949], [1.8, 5.16, 6.959], [3.779, 4.171, 5.176], [4.756, 2.407, 7.322], [6.902, 10.77, 1.746], [5.462, 7.511, 3.34], [6.525, 2.415, 9.224], [1.951, 8.573, 7.822], [1.386, 6.277, 9.329], [8.004, 9.937, 6.082], [3.112, 9.595, 10.674], [5.494, 2.233, 1.613], [6.3, 10.975, 8.61], [0.93, 10.547, 0.56], [7.36, 3.368, 6.21], [7.882, 6.184, 4.943], [4.266, 1.444, 10.476], [0.836, 3.706, 4.252], [7.705, 8.584, 3.543], [5.478, 10.469, 4.269], [10.96, 2.059, 7.331]], "Ta": [[10.793, 10.632, 10.338], [7.984, 3.211, 10.281], [2.522, 4.493, 3.893], [9.183, 3.02, 6.774], [9.191, 9.571, 4.574], [2.079, 4.586, 8.702], [10.071, 5.48, 1.531], [5.071, 5.447, 10.679], [10.557, 2.842, 3.382], [3.589, 2.322, 1.011], [4.129, 7.157, 1.741], [7.147, 6.48, 3.306], [8.564, 0.535, 1.598], [0.057, 2.847, 0.091], [2.589, 10.056, 1.302], [5.457, 7.049, 7.557], [9.033, 6.663, 6.616], [7.98, 10.785, 7.752], [1.075, 7.939, 3.409], [1.803, 7.136, 6.48], [3.113, 9.632, 8.805], [10.832, 7.037, 9.325]]}}, "run_times": ["melt and quench on the learned potential PET-MAD-S 1.6 (with VASP's single points, to correct its pressure), 6 runs (98 atoms): 7,315 to 9,386 s each on 4 vCPUs (AMD EPYC).", "r²SCAN+rVV10 relaxation in VASP, 6 runs (98 atoms): 492 to 1,377 s each on 16 vCPUs (AMD EPYC, Intel Xeon).", "r²SCAN response to a field in VASP, 4 runs (98 atoms): 1,904 to 6,591 s each on 16 vCPUs (AMD EPYC, Intel Xeon).", "r²SCAN+rVV10 force constants in VASP, 4 runs (98 atoms): 598 to 1,140 s each on 16 vCPUs (AMD EPYC, Intel Xeon).", "r²SCAN+rVV10 elastic constants in VASP, 6 runs (98 atoms): 886 to 1,674 s each on 16 vCPUs (AMD EPYC, Intel Xeon).", "HSE06 levels in VASP, 4 runs (98 atoms): 301 to 953 s each on 16 vCPUs (AMD EPYC, Intel Xeon).", "r²SCAN optical spectrum in VASP, 4 runs (98 atoms): 920 to 1,630 s each on 16 vCPUs (AMD EPYC)."]}